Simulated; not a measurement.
{"formula": "Sr2Pt3InSn4", "space_group": "P-4m2", "property": "Bader charges", "method": {"name": "r²SCAN, with Bader's analysis of the density", "program": "our DFT code", "known_error": "In our tests on over 100 crystals, our DFT code's and VASP's mean charges of an element differed by 0.01 e in the median, and by about 0.3 e at most, in perchlorates, where our DFT code's match a calculation with all the electrons."}, "notes": ["Sites are numbered by element in the order of the structure's list, and are given only where an element's atoms differ by 0.05 e or more.", "A Bader charge is not an oxidation state: in a salt it's usually smaller, and in an alloy it also counts how the atoms share the space.", "Our own script averages the atoms' charges, and gives any maximum of the density on a bond between two like atoms of a non-metal or metalloid to those atoms.", "Electrons between the atoms, as in an electride, count as an atom's unless the density has a maximum there.", "The values leave out spin–orbit coupling."], "structure": {"cell": {"a": 4.608, "c": 11.338}, "sites": [["Sr", "2g", 0, 0.5, 0.2542], ["Pt", "1a", 0, 0, 0], ["Pt", "2g", 0, 0.5, 0.6221], ["In", "1b", 0.5, 0.5, 0], ["Sn", "1c", 0.5, 0.5, 0.5], ["Sn", "1d", 0, 0, 0.5], ["Sn", "2g", 0, 0.5, 0.8544]], "relaxed_in": "r²SCAN", "starting_structure": "a calculated one from the Alexandria database"}, "values": {"mean_charges_e": {"Sr": 1.43, "Pt": -1.37, "In": 0.16, "Sn": 0.27}, "charges_of_unlike_sites_e": {"Pt1": -1.18, "Pt2": -1.47, "Sn1": 0.54, "Sn2": 0.53, "Sn3": 0.01}, "mean_basin_volumes_Å3": {"Sr": 19.6, "Pt": 28.5, "In": 23.0, "Sn": 23.3}}, "ground_state": {"method": "r²SCAN", "program": "our DFT code", "energy_above_hull_meV_per_atom": 46, "magnetic_order": "none"}, "run_times": {"this_property": ["Our DFT code, r²SCAN single point with Bader charges (10 atoms, 384 k-points): 41 s on 4 vCPUs (AMD EPYC)."]}}